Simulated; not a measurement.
{"formula": "NbMo2Se2S4", "space_group": "R3m", "property": "band gap", "method": {"name": "HSE06, without phonons or spin–orbit coupling", "program": "dft", "known_error": "In our one test on a magnet of a 4d or 5d metal HSE06's gap was about 2 eV wider than the measured one, and in 44 magnetic insulators of 3d metals it missed by 0.7 eV on average."}, "notes": ["Whether the gap is direct is judged in the zone of the magnetic cell, which is 4 times as large as the crystal's primitive cell and folds its bands.", "An atomic sphere holds only a third to three quarters of a 4d or 5d ion's spin."], "caution": "Some of these results are doubtful; see the notes after them.", "values": {"band_gap_eV": 0.28, "gap_type": "direct", "least_direct_gap_eV": 0.28, "sizes_of_the_largest_moments_within_atomic_spheres_μB": {"Nb": 0.51}}, "structure": {"cell": {"a": 3.267, "c": 56.608}, "sites": [["Nb", "3a", 0, 0, 0], ["Mo", "3a", 0, 0, 0.2204], ["Mo", "3a", 0, 0, 0.7786], ["Se", "3a", 0, 0, 0.3026], ["Se", "3a", 0, 0, 0.364], ["S", "3a", 0, 0, 0.085], ["S", "3a", 0, 0, 0.1389], ["S", "3a", 0, 0, 0.8601], ["S", "3a", 0, 0, 0.914]], "relaxed_in": "r²SCAN+rVV10", "starting_structure": "a calculated one from the Alexandria database"}, "ground_state": {"method": "r²SCAN+rVV10", "program": "dft", "energy_above_hull_meV_per_atom": 53, "band_gap_eV": 0.0, "magnetic_order": "antiferromagnetic"}, "notes_on_the_results": {"notes": ["HSE06 can hold up moments and open a false gap in a compound of a 4d or 5d metal that is really a metal, as many ruthenates and molybdates are.", "The remaining notes are on the crystal's structure and ground state.", "The crystal's relaxation began in space group P3m1 with 9 atoms in the primitive cell, and didn't keep that symmetry.", "DFT often gives a metal weak moments that the real one lacks, so this one's may not be real.", "Against the structure on which the magnetic orders were first compared, the lowest one's relaxation strains the crystal by up to 5.3% and shifts atoms by up to 0.81 Å.", "The ground state's bands, in r²SCAN+rVV10, touch or overlap only slightly, and that functional can close a real gap."]}, "run_times": {"this_property": ["HSE06 single point with band energies, 3 runs (36 atoms, 16 k-points, spin-polarised): from 3.0 min (bands at 5 k-points) to 4.5 min (bands at 9 k-points) on 32 vCPUs, summing to 12 min.", "PBEsol+U single point, 4 runs (36 atoms, 6 k-points, spin-polarised): 11 to 27 s each on 4 vCPUs (AMD EPYC), summing to 64 s.", "PBEsol+U search for the lowest filling of the orbitals (36 atoms, 6 k-points, spin-polarised, light settings): 3.3 min on 16 vCPUs (AMD EPYC).", "Together these used 7.2 vCPU-hours."]}}